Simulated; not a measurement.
{"formula": "K2ScGaF6", "space_group": "Fm-3m", "property": "band gap", "method": {"name": "HSE06, without phonons or spin–orbit coupling, but for the values that name the coupling", "program": "dft"}, "values": {"band_gap_eV": 5.09, "gap_type": "direct", "valence_top_at": "L", "conduction_bottom_at": "L", "least_direct_gap_eV": 5.09, "band_gap_with_spin_orbit_eV": 5.09}, "structure": {"cell": {"a": 8.871}, "sites": [["K", "8c", 0.25, 0.25, 0.25], ["Ga", "4a", 0, 0, 0], ["Sc", "4b", 0.5, 0.5, 0.5], ["F", "24e", 0.2738, 0, 0]], "relaxed_in": "r²SCAN", "starting_structure": "a guess, made by putting other elements into a known structure and scaling its cell"}, "ground_state": {"method": "r²SCAN", "program": "dft", "energy_above_hull_meV_per_atom": 166, "band_gap_eV": 4.25, "magnetic_order": "none"}, "notes_on_the_results": {"notes": ["Spin–orbit coupling doesn't change the gap in r²SCAN on this structure, and so is taken not to change HSE06's."], "on_the_method": {"known_error": "In our tests on ten ionic halides to which it gave 4 to 6 eV, HSE06 was 1.1 to 2.6 eV narrower than the measured band gap."}}, "run_times": {"this_property": ["HSE06 single point with band energies (10 atoms, 3×3×3 k-mesh, bands at 3 k-points): 8 s on 16 vCPUs (Intel Xeon).", "r²SCAN+SOC single point with band energies (10 atoms, 4×4×4 k-mesh, with a search for the band edges over many further k-points): 6 s on 16 vCPUs (Intel Xeon).", "Together these used 3.7 vCPU-minutes.", "Of these, the runs added for a study of the band edges with spin–orbit coupling (methods run: r²SCAN+SOC) used 96 vCPU-seconds.", "A calculation may also rest on runs that weren't added for it."]}}